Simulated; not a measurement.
{"formula": "La3SbS5Cl2", "space_group": "Cc", "property": "Mössbauer parameters", "of": {"nucleus": "121Sb"}, "method": {"name": "r²SCAN+rVV10", "program": "dft", "known_error": "In our tests its isomer shifts missed 16 measured ones by 0.5 mm/s on average, and its quadrupole couplings missed 83 measured ones of various elements, three of them Sb's, by 10% in the median."}, "notes": ["The parameters are for atoms at rest. Velocities are for the γ ray of 37.13 keV. The coupling is eQVzz, for the ground level's tabulated quadrupole moment Q of −543 mb (Stone, IAEA, INDC(NDS)-0833, 2021).", "The isomer shift is against InSb, from the density at the nucleus by a straight line that is fitted to the measured shifts of 16 sites. In our tests that line put InSb itself at +0.47 mm/s, and not at zero. How well it ranks similar crystals hasn't been tested.", "Spin–orbit coupling is left out, which can move the gradients at and beside Sb. In our tests it moved some heavy elements' by next to nothing, and Bi's in Bi₂Se₃ by over half.", "The remaining notes are on the crystal's structure and ground state.", "The gap in r²SCAN+rVV10 is typically 20 to 30% too narrow, by our tests."], "values": {"sites": {"Sb": {"isomer_shift_mm_per_s": -3.65, "quadrupole_coupling_mm_per_s": 10.71, "Vzz_1e21_V_per_m2": -24.4, "asymmetry": 0.24, "Vzz_axis": "at 56° to its shortest bond (to S)"}}}, "structure": {"cell": {"a": 22.211, "b": 7.111, "c": 7.134, "beta": 98.98}, "sites": [["La", "4a", 0, 0.2019, 0], ["La", "4a", 0.1536, 0.2105, 0.6552], ["La", "4a", 0.2977, 0.2147, 0.1434], ["Sb", "4a", 0.4528, 0.1927, 0.9296], ["S", "4a", 0.0333, 0.4285, 0.6766], ["S", "4a", 0.073, 0.0561, 0.3334], ["S", "4a", 0.228, 0.0507, 0.4016], ["S", "4a", 0.3829, 0.0609, 0.4787], ["S", "4a", 0.4168, 0.4247, 0.1403], ["Cl", "4a", 0.1627, 0.3865, 0.0283], ["Cl", "4a", 0.2845, 0.3915, 0.7709]], "relaxed_in": "r²SCAN+rVV10", "starting_structure": "a calculated one from the Open Quantum Materials Database"}, "ground_state": {"method": "r²SCAN+rVV10", "program": "dft", "energy_above_hull_meV_per_atom": 0, "magnetic_order": "none"}, "notes_on_the_results": {"notes": ["By Löwdin's projections, Sb's valence shell holds 1.71 s and 2.48 p electrons, of which the p orbital along the axis of Vzz holds 0.99 electrons, and the two across it 0.75 each on average. These counts move charge from anions to cations, so they compare only between sites with like neighbours, and to about 0.03 electron. In our tests such counts followed large changes of a gradient, but not always those of about 10%. In a few test crystals an s electron was worth about −19 mm/s of shift, and a p electron +1."]}, "run_times": {"this_property": ["r²SCAN+rVV10 single point with electric field gradients (22 atoms, 100 k-points): 31 s on 16 vCPUs (Intel Xeon).", "r²SCAN+rVV10 single point (22 atoms, 100 k-points): 66 s on 16 vCPUs (Intel Xeon).", "Together these used 26 vCPU-minutes."]}}